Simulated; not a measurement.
{"formula": "C8H7BrO2Ru", "space_group": "P-1", "property": "refractive index and optical absorption", "method": {"name": "r²SCAN+rVV10 by independent particles, moved to HSE06's gap, without excitons, local fields, phonons or spin–orbit coupling", "program": "dft", "known_error": "In our tests on three crystals of molecules or rare-gas atoms the refractive index was 6 to 9% too high, partly because their relaxed cells are denser than the measured ones."}, "notes": ["If this gap lies between the filled and the empty d levels of Ru, excitations within that shell can absorb light far below it.", "The onsets rest on HSE06's gap, which is too narrow in such crystals, and leave out excitons, which lower a real edge and so take back much of that error, or reverse it. In our two tests, that gap lay 0.3 and 0.4 eV above the measured edge of absorption.", "Coordinates of k are in the reciprocal axes of the conventional cell.", "The remaining notes are on the crystal's structure and ground state.", "In a crystal of molecules, the gap in r²SCAN+rVV10 was typically 35 to 45% narrower than by G₀W₀ in our tests."], "values": {"refractive_index_at_long_wavelengths": 1.87, "electronic_permittivity": 3.5, "refractive_index_at_589_nm": 1.92, "refractive_index_at_589_nm_by_polarisation": {"at 36° from b": 1.84, "at 29° from c": 1.89, "at 18° from a": 2.03}, "birefringence_at_long_wavelengths": 0.167, "birefringence_at_589_nm": 0.194, "abbe_number": 24, "onset_of_direct_absorption_at_1_per_μm_eV": 3.88, "onset_above_band_gap_eV": 0.15, "onset_of_direct_absorption_at_10_per_μm_eV": 4.67, "direct_absorption_at_589_nm_per_μm": 0, "efficiency_of_an_ideal_solar_cell_0.5_μm_thick_by_direct_absorption_percent": 0.2}, "structure": {"cell": {"a": 6.656, "b": 7.421, "c": 9.569, "alpha": 91.97, "beta": 94.63, "gamma": 110.07}, "sites": [["Ru", "2i", 0.0247, 0.2212, 0.224], ["H", "2i", 0.1869, 0.9099, 0.4776], ["H", "2i", 0.1434, 0.8024, 0.3036], ["H", "2i", 0.2642, 0.2777, 0.5114], ["H", "2i", 0.3392, 0.0703, 0.0943], ["H", "2i", 0.3517, 0.5779, 0.3426], ["H", "2i", 0.4068, 0.8947, 0.3898], ["H", "2i", 0.3931, 0.4462, 0.0859], ["C", "2i", 0.1008, 0.7331, 0.9458], ["C", "2i", 0.1323, 0.6621, 0.6773], ["C", "2i", 0.2522, 0.9171, 0.3763], ["C", "2i", 0.2884, 0.109, 0.3214], ["C", "2i", 0.2907, 0.2738, 0.4015], ["C", "2i", 0.3284, 0.1624, 0.1808], ["C", "2i", 0.3338, 0.4316, 0.3121], ["C", "2i", 0.3596, 0.362, 0.1765], ["O", "2i", 0.1767, 0.6982, 0.0489], ["O", "2i", 0.2077, 0.5759, 0.6099], ["Br", "2i", 0.2535, 0.1185, 0.7865]], "relaxed_in": "r²SCAN+rVV10", "starting_structure": "a measured one from the Crystallography Open Database"}, "ground_state": {"method": "r²SCAN+rVV10", "program": "dft", "energy_above_hull_meV_per_atom": 176, "magnetic_order": "none"}, "notes_on_the_results": {"notes": ["Every transition is moved up by 0.98 eV, which makes the least direct gap 3.76 eV, as in HSE06. That is also its band gap, to within 0.02 eV.", "The transition across r²SCAN+rVV10's least direct gap, at the zone-boundary point k = (0, 0, 0.5), is forbidden or nearly so: its Kane energy 2|p|²/m is under 0.01 eV. The first transition at that point whose mean Kane energy is 1 eV or more lies 1.04 eV higher.", "Some polarisation reaches 1 per μm at 3.84 eV, and each has done so by 4.19 eV. But they don't all reach it at once until 4.76 eV.", "Up to 11 eV, the mean ε₂, smoothed by 0.1 eV, has 5 peaks, of which the lowest in energy and the most prominent are 2.6 at 4.9 eV, 5.9 at 6.7 eV, 4.8 at 7.6 eV and 2.9 at 9.0 eV.", "The remaining notes are on the crystal's structure and ground state.", "Its volume ends 9% smaller than in the measured structure from which it began. The calculation leaves out thermal and zero-point expansion."]}, "run_times": {"this_property": ["HSE06 single point with band energies (38 atoms, 24 k-points, bands at 4 k-points): 19 s on 32 vCPUs (AMD EPYC).", "r²SCAN+rVV10 single point with independent-particle optics (38 atoms, 48 k-points, 24-point k-mesh for the optics, 185 bands, k·p interpolation between the k-points): 41 s on 16 vCPUs (Intel Xeon).", "r²SCAN+rVV10 single point with independent-particle optics (38 atoms, 48 k-points, 1 k-point for the optics, 66 empty bands): 37 s on 16 vCPUs (Intel Xeon).", "Together these used 31 vCPU-minutes."]}}